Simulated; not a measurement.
{"formula": "Ac4AuS7", "space_group": "C2/m", "property": "Mössbauer parameters", "of": {"nucleus": "197Au"}, "method": {"name": "r²SCAN+rVV10", "program": "dft", "known_error": "Those of linear gold(I) were 11 to 38% too small, and those of square-planar gold(III) up to 1.9 mm/s off, most of all where the measured one is near zero."}, "notes": ["Spin–orbit coupling is left out, which can move the gradients at and beside Au. In our tests it moved some heavy elements' by next to nothing, and Bi's in Bi₂Se₃ by over half.", "Where the asymmetry is near 1, the signs and Vzz's axis say little."], "structure": {"cell": {"a": 15.664, "b": 5.031, "c": 10.784, "beta": 130.14}, "sites": [["Au", "2a", 0, 0, 0], ["Ac", "4i", 0.2731, 0, 0.6669], ["Ac", "4i", 0.413, 0, 0.2147], ["S", "2b", 0, 0.5, 0], ["S", "4i", 0.0724, 0, 0.2723], ["S", "4i", 0.2097, 0, 0.8598], ["S", "4i", 0.36, 0, 0.4459]], "relaxed_in": "r²SCAN+rVV10", "starting_structure": "a calculated one from the Alexandria database"}, "values": {"sites": {"Au": {"isomer_shift_mm_per_s": null, "quadrupole_splitting_mm_per_s": 3.77, "Vzz_1e21_V_per_m2": 31.7, "asymmetry": 0.88, "Vzz_axis": "at 89° to its shortest bond (to S)"}}}, "ground_state": {"method": "r²SCAN+rVV10", "program": "dft", "energy_above_hull_meV_per_atom": 62, "magnetic_order": "none"}, "notes_on_the_results": {"notes": ["The parameters are for atoms at rest. Velocities are for the γ ray of 77.3 keV. The splitting has the sign of eQVzz, for the ground level's tabulated quadrupole moment Q of +547 mb (Stone, IAEA, INDC(NDS)-0833, 2021).", "At Au the isomer shift comes out as +1.44 mm/s.", "By Löwdin's projections in the DFT code, Au's d orbitals hold 9.50 electrons, and dxy + dx²−y² − (dxz + dyz)/2 − dz² is −0.26, with z along the axis of Vzz. These counts move charge from anions to cations, so they compare only between sites with like neighbours, and to about 0.03 electron. A positive imbalance makes Vzz more positive, but uneven p orbitals, which aren't counted, often outweigh it.", "The isomer shift is against a source in Pt, from the density at the nucleus by a straight line that is fitted to the measured shifts of 12 sites. It misses those by nearly a fifth of their range, so the shift isn't given as a value."]}, "run_times": {"this_property": ["r²SCAN+rVV10 single point with electric field gradients (12 atoms, 648 k-points): 2.2 min on 4 vCPUs (Intel Xeon).", "r²SCAN+rVV10 single point with electric field gradients on a coarser k-mesh as a check (12 atoms, 300 k-points): 91 s on 4 vCPUs (Intel Xeon).", "r²SCAN+rVV10 single point (12 atoms, 300 k-points): 48 s on 16 vCPUs (Intel Xeon).", "Together these used 28 vCPU-minutes."]}}